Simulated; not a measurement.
{"formula": "HgF2", "space_group": "Fm-3m", "property": "relaxed structure and ground state", "method": {"name": "LAK", "program": "VASP 6.6.1", "in_general": "The crystal is relaxed with density functional theory in VASP, a plane-wave PAW code, using LAK, a meta-GGA functional, with spin. DFT starts from a learned potential's guess (PET-MAD or PET-OMat) where that lies near the starting structure, and from the starting structure too where the guess goes far. A few collinear magnetic orders are tried wherever a moment survives, and the relaxation keeps the starting symmetry unless such an order lowers it. All this is at 0 K, for perfectly ordered crystals, without zero-point energy, spin–orbit coupling, a Hubbard U or long-range dispersion forces. VASP gives the energies, forces and stresses, and our own optimiser moves the atoms and the cell, with the stress corrected for the finite cutoff."}, "values": {"volume_Å3_per_atom": 14.68, "density_g_per_cm3": 9.0, "formation_energy_eV_per_atom": -1.696, "band_gap_eV": 1.6, "least_direct_gap_eV": 1.6, "magnetic_order": "none"}, "structure": {"cell": {"a": 5.606}, "sites": [["Hg", "4a", 0, 0, 0], ["F", "8c", 0.25, 0.25, 0.25]], "relaxed_in": "LAK", "starting_structure": "a measured one from the Crystallography Open Database", "before_relaxation": {"space_group": "Fm-3m", "cell": {"a": 5.54}, "sites": [["Hg", "4a", 0, 0, 0], ["F", "8c", 0.25, 0.25, 0.25]]}}, "measured": ["Measured at an unlisted temperature: a = 5.540 Å (Ebert and Woitinek, Zeitschrift für anorganische und allgemeine Chemie, 1933; COD 1010580). Cells that old were often given in kX units, and so may be 0.2% too short. The relaxed volume is 3.6% larger."], "notes_on_the_results": {"notes": ["Relaxed HgF₂: space group Fm-3m, 3 atoms in the primitive cell, 14.68 Å³ per atom, 9.00 g/cm³", "Neighbours: Hg has 8 F at 2.43 Å [HgF₈ cube]. F has 4 Hg at 2.43 Å. The shortest Hg–Hg distance is 3.96 Å.", "Formation energy: −1.696 eV per atom, from fcc Hg (space group Fm-3m, not its usual form) and F₂ molecules.", "Magnetism: no moments survive from a start with parallel spins.", "Band gap (LAK): 1.60 eV, direct, at Γ."]}, "run_times": {"this_calculation": ["VASP, LAK single point (3 atoms, 5×5×5 k-mesh, spin-polarised, light settings): 21 s on 4 vCPUs (Intel Xeon).", "The learned potential PET-OMat, finite-difference Hessian to precondition DFT's relaxation, 2 runs (3 atoms): 15 s each on 4 vCPUs (Intel Xeon).", "VASP, LAK relaxation, 2 runs (3 atoms, 3 steps): 44 s (5×5×5 k-mesh) and 68 s (432 k-points) on 4 vCPUs (Intel Xeon).", "VASP, LAK single point with band energies (3 atoms, 6×6×6 k-mesh, bands at 70 k-points): 50 s on 4 vCPUs (Intel Xeon).", "Together these used 14 vCPU-minutes."]}}